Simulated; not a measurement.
{"formula": "Bi4SiTe7", "space_group": "P-3m1", "property": "dielectric response", "method": {"name": "r²SCAN perturbation theory for the field, and r²SCAN+rVV10 finite displacements for the vibrations, at 0 K", "program": "dft", "known_error": "In our tests of r²SCAN on salts of Pb or Bi, without spin–orbit coupling, the electronic permittivity was typically 26% too low where it was over 10 (6 crystals)."}, "notes": ["The indices and the reflectance, at normal incidence, hold well below the gap and above the vibrations, and the polarisability is by Clausius and Mossotti's relation. A single permittivity is a mean over directions, and the single index and the reflectance follow from the mean electronic permittivity. The principal indices are listed lowest first, and the birefringence is their spread.", "Tensors have x along a and y in the plane of a and b, and a Born tensor is that of the atom at its site's listed position, with a row for each direction of the field. An element's sites are numbered in the structure's order.", "The listed frequencies are harmonic, at Γ and transverse, with each degenerate set given once, and a negative one is imaginary. Stability away from Γ wasn't calculated.", "The remaining notes are on the crystal's structure and ground state.", "Without spin–orbit coupling, the gap in r²SCAN+rVV10 of a compound of Pb, Bi or Po can be far wider than the real one, as it is in PbTe and Bi₂Te₃.", "With spin–orbit coupling a gap in r²SCAN+rVV10 is usually too narrow, so it needn't be nearer the real one than the gap without."], "caution": "Some of these results are doubtful; see the notes after them.", "values": {"static_permittivity": null, "electronic_permittivity": 29.2, "ionic_permittivity": null, "refractive_index": 5.4, "principal_refractive_indices": [4.629, 5.749, 5.749], "birefringence": 1.12, "reflectance_below_the_gap": 0.473, "electronic_polarisability_Å3_per_formula_unit": 85.8, "static_permittivity_tensor": null, "electronic_permittivity_tensor": [[33.0, 0, 0], [0, 33.0, 0], [0, 0, 21.4]], "born_charges_e": [{"site": "Bi1", "mean": 6.54, "tensor": [[7.97, 0, 0], [0, 7.97, 0], [0, 0, 3.68]]}, {"site": "Bi2", "mean": 6.09, "tensor": [[7.29, 0, 0], [0, 7.29, 0], [0, 0, 3.69]]}, {"site": "Si", "mean": 6.58, "tensor": [[8.54, 0, 0], [0, 8.54, 0], [0, 0, 2.67]]}, {"site": "Te1", "mean": -5.54, "tensor": [[-5.78, 0, 0], [0, -5.78, 0], [0, 0, -5.04]]}, {"site": "Te2", "mean": -3.89, "tensor": [[-5.12, 0, 0], [0, -5.12, 0], [0, 0, -1.45]]}, {"site": "Te3", "mean": -3.36, "tensor": [[-4.46, 0, 0], [0, -4.46, 0], [0, 0, -1.15]]}, {"site": "Te4", "mean": -5.9, "tensor": [[-7.06, 0, 0], [0, -7.06, 0], [0, 0, -3.58]]}], "infrared_active_frequencies_cm-1": [-17, 21, 22, 70, 76, 87, 104, 116, 121, 138, 147, 222], "permittivity_that_each_adds": null, "other_optical_frequencies_cm-1": [29, 38, 43, 60, 99, 105, 109, 117, 149, 150], "highest_polar_longitudinal_frequency_cm-1": 225}, "structure": {"cell": {"a": 4.336, "c": 24.426}, "sites": [["Bi", "2d", "1/3", "2/3", 0.1502], ["Bi", "2d", "1/3", "2/3", 0.4154], ["Si", "1a", 0, 0, 0], ["Te", "1b", 0, 0, 0.5], ["Te", "2c", 0, 0, 0.2217], ["Te", "2d", "1/3", "2/3", 0.6559], ["Te", "2d", "1/3", "2/3", 0.936]], "relaxed_in": "r²SCAN+rVV10", "starting_structure": "a calculated one from the Alexandria database"}, "ground_state": {"method": "r²SCAN+rVV10", "program": "dft", "energy_above_hull_meV_per_atom": 76, "magnetic_order": "none"}, "notes_on_the_results": {"notes": ["The least direct gap is only 0.75 eV in r²SCAN+rVV10, whose gaps are usually too narrow, and spin–orbit coupling is left out, so the electronic permittivity and the figures that follow from it may be far off.", "The static permittivity is too unsure to count as a result. A polar vibration, at 17i cm⁻¹, is too near zero to tell whether the crystal would distort, since for such a vibration a real frequency under 20 cm⁻¹ can't be told from an imaginary one. From the electrons and the real vibrations alone, the static permittivity would be 452 in the plane of a and b and 28.8 along c, with a mean of 311. That leaves out a polar vibration that came out imaginary or at zero, so a real crystal's value may be far higher for a field along that vibration's dipole.", "The lowest optical vibration's kinetic energy is 55% Bi, 25% Si and 20% Te, and the highest one's 92% Si.", "By site, the lowest vibration's kinetic energy is 50% Bi1 and 25% Si.", "Spin–orbit coupling closes the gap in r²SCAN+rVV10, so these values, which leave it out, may be far off.", "The structure's symmetry forbids piezoelectricity.", "The remaining notes are on the crystal's structure and ground state.", "Spin–orbit coupling takes the ground state's density of states at the Fermi level from 0.00 to 0.02 per eV per atom."]}, "run_times": {"this_property": ["r²SCAN+rVV10 finite-difference Γ-point phonons with their ground state, 2 runs (12 atoms): 2.2 min (144 k-points) and 5.5 min (441 k-points) on 16 vCPUs (AMD EPYC).", "r²SCAN DFPT permittivity and Born charges with their ground state (12 atoms, 144 k-points, 288-point k-mesh for the density and further k-points of its own for the field's response): 1.7 min on 16 vCPUs (AMD EPYC).", "Together these used 2.5 vCPU-hours."]}}